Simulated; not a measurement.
{"formula": "TiMnRh2", "space_group": "P4/mmm", "property": "magnetocrystalline anisotropy and orbital moments", "method": {"name": "r²SCAN with spin–orbit coupling, in the projected form, by second variation, summed by tetrahedra", "program": "dft", "known_error": "On 20 ferromagnetic metals in our tests, given their measured structures and orders, it had the measured easy direction for 16 and the anisotropy constant within a factor of two for 10, but another order can reverse its sign. r²SCAN has no unique form for spins that can tilt. On 60 random magnets with small cells, in the DFT code but with smearing, older PAW data and coarser k-meshes, the spin–orbit part in its multicollinear form, which we trust less, differed from the projected form's by a median of 21%, and had the other sign for 6. In the projected form, second variation came within 10% of self-consistent runs for 56 of the 58 of those that had both."}, "notes": ["The anisotropy field is 2K/M, the magnetic hardness is √(K/μ₀M²), and the bound on the energy product is for a coercivity as large as that field.", "The anisotropy is for 0 K, and includes the dipolar energy. We haven't tested the orbital moments against measurements.", "The remaining notes are on the crystal's structure and ground state.", "r²SCAN can give a metal moments that are too large, or that the real one lacks, and can choose the wrong order."], "structure": {"cell": {"a": 4.251, "c": 3.172}, "sites": [["Ti", "1a", 0, 0, 0], ["Mn", "1c", 0.5, 0.5, 0], ["Rh", "2e", 0, 0.5, 0.5]], "relaxed_in": "r²SCAN", "starting_structure": "a calculated one from the Open Quantum Materials Database"}, "values": {"anisotropy_constant_MJ_per_m3": 0.071, "anisotropy_energy_meV_per_magnetic_atom": 0.025, "easy_axis": "c", "direction_is_clear_of_the_k_point_error": true, "anisotropy_field_T": 0.18, "magnetic_hardness_parameter": 0.3, "bound_on_the_energy_product_kJ_per_m3": 116, "spin_magnetisation_T": 0.99, "orbital_moments_μB": {"spins along c": {"Ti": -0.011, "Mn": 0.016, "Rh": 0.024}, "spins along a": {"Ti": -0.011, "Mn": 0.015, "Rh": 0.028}}}, "ground_state": {"method": "r²SCAN", "program": "dft", "energy_above_hull_meV_per_atom": 20, "magnetic_order": "ferromagnetic"}, "notes_on_the_results": {"notes": ["Spin–orbit coupling is added to the collinear state by second variation. In r²SCAN the spin moments within atomic spheres are Ti −0.12, Mn 3.97, Rh 0.52 μB. The magnetic atoms are taken to be those of Mn.", "The easy axis is c. Spins at right angles to it, along a, cost 0.0253 meV per magnetic atom more, so K = 0.071 MJ/m³, to within about 0.025 from the k-points and how they are summed.", "In meV per magnetic atom, the energy along a less that along c is made of −0.042 from spin–orbit coupling in second variation with smearing, +0.007 from removing the smearing and +0.060 from the dipolar fields between the atoms (without a sample's shape). Half the change in each element's spin–orbit energy is Ti −0.003, Mn −0.008, Rh −0.031. That splits what two elements cause together equally between them, and would add up to the first part if second order were exact.", "Orbital moments are means over a site's atoms, projected on orthogonalised (Löwdin) atomic orbitals, in second variation, and positive where parallel to the atom's spin.", "The dipolar part is summed over the spin density of the run without spin–orbit coupling. It leaves out each atom's field on itself, taking an atom to be all the points that lie nearest to it.", "In its projected form, r²SCAN sees the spin density only along the direction that is being tested, so a tilt of the spins away from that direction has no exchange field.", "The finest k-mesh has 5,488 points. The directions' energies are summed on it by tetrahedra, which have no smearing but converge more slowly with the k-mesh. The density, the spin and orbital moments and the elements' shares have a Gaussian smearing of 0.1 eV. The PAW data and the cutoff, of 528 eV, are the defaults of the DFT code.", "The remaining notes are on the crystal's structure and ground state.", "The crystal lies 20 meV per atom above another structure of this formula, one from the Materials Project in space group Fm-3m."]}, "run_times": {"this_property": ["r²SCAN single point (4 atoms, 686 k-points, spin-polarised): 15 s on 4 vCPUs (Intel Xeon).", "NumPy and SciPy, dipolar sum over the spin density: 2 s on 4 vCPUs (Intel Xeon).", "r²SCAN single point with force-theorem magnetic anisotropy, continued from the converged state (4 atoms, 686 k-points, 5,488-point k-mesh for the non-self-consistent bands, spin-polarised): 1.7 min on 4 vCPUs (Intel Xeon).", "Together these used 7.9 vCPU-minutes."]}}